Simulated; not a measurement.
{"formula": "MoRuRhIr", "space_group": "Pmmm", "property": "electric field gradients and quadrupole couplings", "method": {"name": "r²SCAN", "program": "dft", "known_error": "These runs use's own PAW data, which differ from the ground state's."}, "notes": ["The gradients are for atoms at rest. Vzz is the tensor's principal value of largest size. A coupling is the size of eQVzz/h, for the isotope's tabulated quadrupole moment Q (Stone, IAEA, INDC(NDS)-0833, 2021).", "Spin–orbit coupling is left out, which can move the gradients at and beside Ir. In our tests it moved some heavy elements' by next to nothing, and Bi's in Bi₂Se₃ by over half."], "caution": "Some of these results are doubtful; see the notes after them.", "structure": {"cell": {"a": 3.808, "b": 3.828, "c": 3.879}, "sites": [["Mo", "1a", 0, 0, 0], ["Ru", "1f", 0.5, 0.5, 0], ["Rh", "1g", 0, 0.5, 0.5], ["Ir", "1d", 0.5, 0, 0.5]], "relaxed_in": "r²SCAN", "starting_structure": "a calculated one from the Alexandria database"}, "values": {"sites": {"Mo": {"Vzz_1e21_V_per_m2": 1.0, "asymmetry": 0.72, "isotope": "95Mo", "quadrupole_coupling_size_MHz": 0.532, "highest_NQR_line_MHz": 0.147}, "Ru": {"Vzz_1e21_V_per_m2": -2.08, "asymmetry": 0.66, "isotope": "101Ru", "quadrupole_coupling_size_MHz": 23.2, "highest_NQR_line_MHz": 6.49}, "Rh": {"Vzz_1e21_V_per_m2": -1.04, "asymmetry": 0.46}, "Ir": {"Vzz_1e21_V_per_m2": 3.07, "asymmetry": 0.25, "Vzz_axis": "along a", "isotope": "191Ir", "quadrupole_coupling_size_MHz": 60.6, "highest_NQR_line_MHz": 30.6}}}, "ground_state": {"method": "r²SCAN", "program": "dft", "energy_above_hull_meV_per_atom": 73, "magnetic_order": "none"}, "notes_on_the_results": {"notes": ["By Löwdin's projections in the DFT code, Ir's d orbitals hold 7.83 electrons, and dxy + dx²−y² − (dxz + dyz)/2 − dz² is −0.01, with z along the axis of Vzz. These counts move charge from anions to cations, so they compare only between sites with like neighbours, and to about 0.03 electron. A positive imbalance makes Vzz more positive, but uneven p orbitals, which aren't counted, often outweigh it.", "The gradient at Ir is less sure than the known error says.", "At Mo, Ru and Rh, a coarser mesh of k-points may change the gradient by up to a quarter, or by 0.04 × 10²¹ V/m² where it is small."]}, "run_times": {"this_property": ["r²SCAN single point with electric field gradients (4 atoms, 17,640 k-points): 4.0 min on 4 vCPUs (Intel Xeon).", "r²SCAN single point with electric field gradients on a coarser k-mesh as a check (4 atoms, 6,750 k-points): 83 s on 4 vCPUs (Intel Xeon).", "r²SCAN single point (4 atoms, 3,718 k-points): 25 s on 4 vCPUs (AMD EPYC).", "Together these used 23 vCPU-minutes."]}}